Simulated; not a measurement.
{"material": "HfO2 with Sc on 6.25% of the cation sites and compensating vacancies on 1.56% of the O sites, as a (111) film at -1% biaxial strain", "series": ["Fluorite oxides with 2 Sc on cation sites and 1 anion vacancy, in a cell of 32 formula units, as a (111) film at -1% strain: the host changes", "HfO2 with 2 X on cation sites and 1 anion vacancy, in a cell of 32 formula units, as a (111) film at -1% strain: the element X changes", "HfO2 with 2 Sc on cation sites and 1 anion vacancy, in a cell of 32 formula units, as a (111) film: the strain changes"], "method": "Plane-wave PAW DFT in our DFT code, with static nuclei, in a neutral periodic cell of 32 formula units, Hf30Sc2O63. Structures were searched with the learned potential PET-MAD, which also proposed the steps, and relaxed on r²SCAN+rVV10's forces at the k-point (¼, ¼, ¼). Values in r²SCAN, PBEsol and LDA are each relaxed again in that functional, on its own lattice, and HSE06's are single points on the r²SCAN+rVV10 structures. Energies, gaps and charges are taken on four k-points that include Γ, after a search for lower electronic states, which also tries spin in the main method, and in the others if the gap is narrow. A gap is between the last filled and the first empty level there, a defect's included. The smooth cutoff is centred at 570 eV, or 510 eV in HSE06. The film is a bulk cell with no surfaces, whose plane is held at this strain from the same composition's stress-free polar phase (positive is tensile). It can stretch and shear out of that plane. The polar phase's long axis is a, its polar and spacer layers alternate along b, and its polar axis is c. Space groups are those of the pure oxides. The starting state was tested for a plateau by relaxing its atoms further, towards 0.001 eV/Å, and then its cell if they moved, and any fall of over 0.5 meV per formula unit was kept. The reversed states and any minimum on a route weren't tested so. The cations are in one fixed quasi-random arrangement. Coordinations are Hoppe's effective ones, with their weighted bond lengths. The dopants' and vacancies' sites aren't searched again in the reversed state, so it can differ in energy. Uniform reversal is a climbing elastic band on which the rows of anions along c are held in step, as is the ions' net shift along a and b. The atoms are otherwise free. A barrier is its top over the starting state. That top wasn't tested for a second unstable direction, so a lower way may lie beside it. The polarisation is half the charge that a reversal moves along c, by Berry phases. Those phases, and the images' and the reversed state's energies, are at (¼, ¼, ¼). The steepest slope is the field along c at which the band's own path would run downhill throughout. Nothing is relaxed in a field, so it only estimates the intrinsic coercive field. Real films switch by nuclei and moving walls, at lower fields. The free path holds no atoms, and its barrier depends on the cell's size. It was searched with PET-MAD, on which its way between the saddles rests. The other methods have only the saddle that is highest in the main one.", "known_errors": ["The checks against measurements give mean differences, for r²SCAN+rVV10 unless another method is named. Our marks were set beforehand. A value's is in brackets, and changes between compositions or stresses have to be within 50% of their size, with 80% going the right way.", "The polarisation by the tetragonal route, against spontaneous ones inferred from Y-doped HfO2 films: 12% off on 3 values (mark 20%). This met our marks.", "That polarisation, against √3 times the remanent one of (111) HfO2 films with Ce, Y or Zr: 2.1 times as large on 5 values (mark 20%); the changes are 46% off; 2 of 2 go the right way. This missed our marks. A remanent value counts only the part of a film that is polar and switches.", "The steepest slope of a uniform reversal's energy against its polarisation, on the route where it's least, against the coercive fields along c of (111) HfO2 films with Ce, Y or Zr: 7.7 times as large on 5 values (mark 50%). This missed our marks. Films switch by nuclei and moving walls.", "Barriers have no measured values. Other dopants weren't checked, nor the effects of vacancies or strain.", "VASP's r²SCAN+rVV10 differs by 4% on 22 barriers (of 74 meV per formula unit on average).", "In undoped crystals, on 24 barriers (of 106 meV per formula unit on average), the differences from the RPA are 5% for r²SCAN+rVV10, 7% for r²SCAN, 5% for PBEsol, 9% for LDA and 12% for HSE06.", "The free path is searched twice, the second time harder, and the lower sound one is kept. ", "Our DFT code warns that the Berry phases' mesh is coarse, but 2×2×4 k-points changed 15 polarisations by 0.3% at most.", "Another quasi-random arrangement of the dopants changed 48 uniform barriers by 11% on average, and 37 meV per formula unit at most."], "starting_state": {"r²SCAN+rVV10": {"a_b_c_A": [5.198, 4.996, 5.048], "angles_deg": [89.2, 89.2, 89.4], "volume_per_cation_site_A3": 32.76, "by_element": {"Sc": {"coordination": 6.3, "bond_A": 2.129, "bader_charge_e": 2.11}, "Hf": {"coordination": 6.7, "bond_A": 2.122, "bader_charge_e": 2.73}, "O": {"coordination": 3.4, "bond_A": 2.121, "bader_charge_e": -1.36}}, "mean_anion_shifts_from_fluorite_A": {"tetragonal_along_a": 0.336, "polar_along_c": 0.279, "antipolar_along_c": 0.278}, "mean_stress_in_the_plane_GPa": -4.0}, "gap_eV": {"r²SCAN+rVV10": 3.87, "HSE06": 5.04}}, "uniform_reversal": {"by the tetragonal structure": {"motion": "The threefold oxygens go back through their fluorite sites, and the same layers end polar.", "barrier_meV_per_formula_unit": {"r²SCAN+rVV10": 64.4, "r²SCAN": 64.9, "PBEsol": 60.2, "LDA": 57.2, "HSE06": 58.3}, "polarisation_uC_per_cm2": {"r²SCAN+rVV10": 52.1, "r²SCAN": 50.5, "PBEsol": 52.5, "LDA": 54.6}, "steepest_slope_as_a_field_there_and_back_MV_per_cm": {"r²SCAN+rVV10": [16.2, 14.4], "r²SCAN": [15.8, 13.5], "PBEsol": [15.3, 13.5], "LDA": [15.3, 13.7]}, "reversed_state's_energy_meV_per_formula_unit": {"r²SCAN+rVV10": 4.5, "r²SCAN": 4.6, "PBEsol": 4.1, "LDA": 4.0}, "r²SCAN+rVV10": {"band": "It began as a straight one by the undistorted tetragonal structure, since a band by way of the relaxed tetragonal minimum was higher.", "polarisation_normal_to_the_film_uC_per_cm2": 30.7, "anions'_mean_travel_against_the_cations_A": 0.555, "effective_charge_of_an_anion_over_that_travel_e": -1.95, "images": {"charge_switched_uC_per_cm2": [0.0, 6.1, 12.7, 21.1, 31.9, 41.1, 51.5, 61.9, 69.7, 82.2, 90.7, 97.7, 104.2], "energy_meV_per_formula_unit": [0.0, 8.3, 28.6, 53.5, 64.4, 60.6, 56.8, 60.6, 62.9, 53.4, 32.3, 12.7, 4.5], "largest_force_left_eV_per_A": 0.05}}, "top": {"r²SCAN+rVV10": {"a_b_c_A": [5.173, 5.027, 5.048], "angles_deg": [88.9, 89.5, 89.3], "volume_per_cation_site_A3": 32.81, "by_element": {"Sc": {"coordination": 6.1, "bond_A": 2.133, "bader_charge_e": 2.12}, "Hf": {"coordination": 6.5, "bond_A": 2.124, "bader_charge_e": 2.73}, "O": {"coordination": 3.3, "bond_A": 2.124, "bader_charge_e": -1.37}}, "mean_anion_shifts_from_fluorite_A": {"tetragonal_along_a": 0.266, "polar_along_c": 0.099, "antipolar_along_c": 0.071}, "mean_stress_in_the_plane_GPa": -2.9}, "gap_eV": {"r²SCAN+rVV10": 4.47, "HSE06": 5.62}}}, "with the layers changing roles": {"motion": "The spacer layers turn polar as the polar ones turn into spacers. Halfway is the Pbcn structure, or the tetragonal one where the antipolar shift vanishes.", "barrier_meV_per_formula_unit": {"r²SCAN+rVV10": 71.4, "r²SCAN": 70.7, "PBEsol": 66.9, "LDA": 65.7, "HSE06": 65.1}, "polarisation_uC_per_cm2": {"r²SCAN+rVV10": 53.0, "r²SCAN": 51.4, "PBEsol": 53.4, "LDA": 55.6}, "steepest_slope_as_a_field_there_and_back_MV_per_cm": {"r²SCAN+rVV10": [15.9, 14.3], "r²SCAN": [15.5, 13.7], "PBEsol": [15.3, 13.3], "LDA": [15.1, 13.3]}, "reversed_state's_energy_meV_per_formula_unit": {"r²SCAN+rVV10": 13.7, "r²SCAN": 14.0, "PBEsol": 15.1, "LDA": 16.3}, "antipolar_shift_near_halfway_A": {"r²SCAN+rVV10": 0.02, "r²SCAN": 0.02, "PBEsol": 0.02, "LDA": 0.02}, "r²SCAN+rVV10": {"polarisation_normal_to_the_film_uC_per_cm2": 31.2, "anions'_mean_travel_against_the_cations_A": 0.564, "effective_charge_of_an_anion_over_that_travel_e": -1.95, "images": {"charge_switched_uC_per_cm2": [0.0, 6.4, 12.7, 20.9, 32.3, 42.1, 58.5, 68.5, 74.6, 84.4, 91.7, 99.0, 106.0], "energy_meV_per_formula_unit": [0.0, 9.2, 28.2, 52.2, 63.8, 59.6, 59.7, 68.7, 71.5, 62.4, 43.8, 23.4, 13.7], "largest_force_left_eV_per_A": 0.05}}, "top": {"r²SCAN+rVV10": {"a_b_c_A": [5.178, 5.036, 5.036], "angles_deg": [88.9, 89.6, 89.2], "volume_per_cation_site_A3": 32.82, "by_element": {"Sc": {"coordination": 6.0, "bond_A": 2.124, "bader_charge_e": 2.12}, "Hf": {"coordination": 6.4, "bond_A": 2.12, "bader_charge_e": 2.73}, "O": {"coordination": 3.3, "bond_A": 2.121, "bader_charge_e": -1.37}}, "mean_anion_shifts_from_fluorite_A": {"tetragonal_along_a": 0.273, "polar_along_c": -0.109, "antipolar_along_c": 0.087}, "mean_stress_in_the_plane_GPa": -3.5}, "gap_eV": {"r²SCAN+rVV10": 4.48, "HSE06": 5.63}}}, "across the cation planes": {"motion": "The threefold oxygens go on through a plane of cations, by the Pbcm structure. That moves charge the opposite way to the other two routes.", "barrier_meV_per_formula_unit": {"r²SCAN+rVV10": 162.4, "r²SCAN": 173.3, "PBEsol": 160.6, "LDA": 156.0, "HSE06": 187.1}, "polarisation_uC_per_cm2": {"r²SCAN+rVV10": 66.8, "r²SCAN": 67.8, "PBEsol": 66.5, "LDA": 66.3}, "steepest_slope_as_a_field_there_and_back_MV_per_cm": {"r²SCAN+rVV10": [18.0, 17.6], "r²SCAN": [18.7, 18.6], "PBEsol": [18.9, 19.4], "LDA": [20.8, 20.9]}, "reversed_state's_energy_meV_per_formula_unit": {"r²SCAN+rVV10": 4.7, "r²SCAN": 4.7, "PBEsol": 4.7, "LDA": 4.8}, "r²SCAN+rVV10": {"polarisation_normal_to_the_film_uC_per_cm2": 39.3, "anions'_mean_travel_against_the_cations_A": 0.685, "effective_charge_of_an_anion_over_that_travel_e": -2.03, "images": {"charge_switched_uC_per_cm2": [0.0, 7.0, 16.7, 29.8, 47.1, 67.6, 86.0, 102.7, 116.4, 126.6, 133.7], "energy_meV_per_formula_unit": [0.0, 9.2, 41.0, 88.1, 138.2, 162.4, 141.4, 92.0, 42.8, 12.9, 4.7], "largest_force_left_eV_per_A": 0.04}}, "top": {"r²SCAN+rVV10": {"a_b_c_A": [5.229, 4.961, 4.976], "angles_deg": [90.4, 89.7, 89.4], "volume_per_cation_site_A3": 32.27, "by_element": {"Sc": {"coordination": 5.4, "bond_A": 2.081, "bader_charge_e": 2.1}, "Hf": {"coordination": 6.1, "bond_A": 2.107, "bader_charge_e": 2.71}, "O": {"coordination": 3.1, "bond_A": 2.094, "bader_charge_e": -1.36}}, "mean_anion_shifts_from_fluorite_A": {"tetragonal_along_a": 0.352, "polar_along_c": 0.617, "antipolar_along_c": 0.617}, "mean_stress_in_the_plane_GPa": -2.4}, "gap_eV": {"r²SCAN+rVV10": 3.78, "HSE06": 4.84}}}}, "easiest_uniform_route": {"r²SCAN+rVV10": "by the tetragonal structure", "r²SCAN": "by the tetragonal structure", "PBEsol": "by the tetragonal structure", "LDA": "by the tetragonal structure", "HSE06": "by the tetragonal structure"}, "lowest_free_path_found": {"search": "PET-MAD relaxed 14 paths, towards 3 reversed states. The one that was kept, by its r²SCAN+rVV10 top, began as the route across the cation planes, taken by single rows of oxygen. It has 9 high summits in PET-MAD, of which r²SCAN+rVV10 refined 2.", "barrier_meV_per_formula_unit": {"r²SCAN+rVV10": 36.1, "r²SCAN": 26.8, "PBEsol": 24.9, "LDA": 34.1, "HSE06": 25.4}, "PET-MAD": {"deepest_well_on_the_way_under_both_polar_states_meV_per_formula_unit": 7}, "r²SCAN+rVV10": {"barrier_eV_per_cell": 1.16, "barrier_over_the_lowest_uniform_one": 0.56, "rows_of_oxygen_at_the_top": {"under a fifth of the way": 1, "on their way": 6, "over four fifths of the way": 1}}, "top": {"r²SCAN+rVV10": {"a_b_c_A": [5.163, 5.028, 5.142], "angles_deg": [87.8, 88.6, 89.4], "volume_per_cation_site_A3": 33.34, "by_element": {"Sc": {"coordination": 6.2, "bond_A": 2.126, "bader_charge_e": 2.11}, "Hf": {"coordination": 6.6, "bond_A": 2.114, "bader_charge_e": 2.72}, "O": {"coordination": 3.4, "bond_A": 2.113, "bader_charge_e": -1.36}}, "mean_anion_shifts_from_fluorite_A": {"tetragonal_along_a": 0.271, "polar_along_c": 0.679, "antipolar_along_c": 0.682}, "mean_stress_in_the_plane_GPa": -4.3}, "gap_eV": {"r²SCAN+rVV10": 4.2, "HSE06": 5.37}}}, "changes": {"from": "HfO2 with Sc on 6.25% of the cation sites and compensating vacancies on 1.56% of the O sites, as a (111) film at 0% biaxial strain", "the barrier to uniform reversal by the tetragonal structure, in meV per formula unit": {"r²SCAN+rVV10": -3.1, "r²SCAN": -3.2, "PBEsol": -3.2, "LDA": -3.5, "HSE06": -5.4, "methods_agree_on_the_sign": "yes"}, "the barrier to uniform reversal with the layers changing roles, in meV per formula unit": {"r²SCAN+rVV10": 1.5, "r²SCAN": 1.2, "PBEsol": 1.6, "LDA": 2.0, "HSE06": -1.4, "methods_agree_on_the_sign": "too close to tell"}, "the barrier to uniform reversal across the cation planes, in meV per formula unit": {"r²SCAN+rVV10": -6.0, "r²SCAN": -5.3, "PBEsol": -7.0, "LDA": -11.5, "HSE06": -6.2, "methods_agree_on_the_sign": "yes"}, "the barrier on the lowest free path found, in meV per formula unit": {"r²SCAN+rVV10": -8.0, "r²SCAN": -15.8, "PBEsol": -14.8, "LDA": -8.7, "HSE06": -14.8, "methods_agree_on_the_sign": "yes"}, "the polarisation that reverses by the tetragonal structure, in μC/cm²": {"r²SCAN+rVV10": 1.8, "r²SCAN": 1.8, "PBEsol": 1.7, "LDA": 1.7, "methods_agree_on_the_sign": "yes"}, "the polarisation that reverses across the cation planes, in μC/cm²": {"r²SCAN+rVV10": -0.7, "r²SCAN": -0.7, "PBEsol": -0.7, "LDA": -0.7, "methods_agree_on_the_sign": "yes"}}, "r²SCAN+rVV10_structure_at_the_top_by_the_tetragonal_structure": {"cell_A": [[10.346, 0.116, 0.085], [0.002, 10.053, 0.085], [0.002, 0.116, 10.095]], "fractional_positions": {"Sc": "0.0074 0.9979 0.0140; 0.2356 0.5180 0.2787", "Hf": "0.0060 0.0038 0.5086; 0.9928 0.2445 0.2548; 0.9951 0.2501 0.7624; 0.0110 0.5002 0.0136; 0.0017 0.5013 0.5094; 0.9916 0.7440 0.2546; 0.9962 0.7520 0.7637; 0.2456 0.0053 0.2626; 0.2429 0.0033 0.7594; 0.2425 0.2368 0.0017; 0.2559 0.2506 0.5084; 0.2418 0.5085 0.7599; 0.2536 0.7496 0.0164; 0.2563 0.7524 0.5126; 0.5030 0.0043 0.0132; 0.5046 0.9973 0.5153; 0.5074 0.2418 0.2727; 0.4927 0.2501 0.7647; 0.5087 0.5105 0.0061; 0.4995 0.4998 0.5088; 0.4946 0.7444 0.2607; 0.4928 0.7484 0.7592; 0.7479 0.9996 0.2610; 0.7492 0.0048 0.7648; 0.7572 0.2462 0.0090; 0.7601 0.2454 0.5139; 0.7419 0.5026 0.2631; 0.7475 0.5069 0.7608; 0.7581 0.7504 0.0082; 0.7598 0.7502 0.5154", "O": "0.1422 0.1239 0.1373; 0.1065 0.1388 0.3872; 0.1473 0.1372 0.6373; 0.1079 0.1326 0.8874; 0.1149 0.3732 0.1478; 0.1531 0.3930 0.4124; 0.0886 0.3946 0.6586; 0.1565 0.3851 0.8981; 0.1392 0.6294 0.1391; 0.1029 0.6397 0.3931; 0.1466 0.6400 0.6420; 0.1049 0.6303 0.8908; 0.0993 0.8788 0.1549; 0.1626 0.8968 0.4093; 0.0941 0.8911 0.6543; 0.1582 0.8806 0.8982; 0.3908 0.1495 0.1372; 0.3585 0.1194 0.3897; 0.3994 0.1218 0.6399; 0.3535 0.1126 0.8881; 0.3989 0.3707 0.3866; 0.3411 0.3667 0.6538; 0.4049 0.3582 0.9271; 0.3917 0.6118 0.1409; 0.3539 0.6253 0.3925; 0.3962 0.6194 0.6391; 0.3549 0.6180 0.8886; 0.3473 0.8736 0.1496; 0.4106 0.8656 0.4020; 0.3472 0.8691 0.6510; 0.4114 0.8617 0.9063; 0.6456 0.1335 0.1413; 0.6105 0.1220 0.3925; 0.6473 0.1339 0.6421; 0.6031 0.1377 0.8923; 0.5748 0.3908 0.1565; 0.6511 0.3738 0.3995; 0.5892 0.3882 0.6548; 0.6578 0.3916 0.9047; 0.6445 0.6339 0.1386; 0.6017 0.6233 0.3873; 0.6455 0.6321 0.6381; 0.6090 0.6408 0.8882; 0.5916 0.8893 0.1558; 0.6587 0.8783 0.4007; 0.5980 0.8841 0.6539; 0.6569 0.8950 0.9082; 0.8939 0.1150 0.1406; 0.8561 0.1157 0.3908; 0.8996 0.1224 0.6393; 0.8539 0.1231 0.8863; 0.8401 0.3619 0.1543; 0.9064 0.3638 0.4001; 0.8415 0.3682 0.6510; 0.9093 0.3646 0.9067; 0.8937 0.6109 0.1396; 0.8498 0.6161 0.3897; 0.8980 0.6230 0.6403; 0.8560 0.6181 0.8892; 0.8413 0.8573 0.1562; 0.9130 0.8627 0.4034; 0.8458 0.8696 0.6515; 0.9045 0.8656 0.9026"}}, "run_times": ["tighter r²SCAN+rVV10 relaxations of the phases in our DFT code, 6 runs (95 atoms): 65 to 164 s each on 8 vCPUs (AMD EPYC 9755, Intel Xeon).", "one route's r²SCAN+rVV10 relaxations and elastic bands in our DFT code, with starts and steps from PET-MAD, 4 runs (95 atoms): 847 to 1,854 s each on 8 vCPUs (AMD EPYC 9755).", "a search for paths with PET-MAD, and its r²SCAN+rVV10 saddles in our DFT code, 2 runs (95 atoms): 1,044 to 1,449 s each on 16 vCPUs (Intel Xeon 6975P-C).", "r²SCAN+rVV10 single points in our DFT code, with a search for lower electronic states and Bader charges (95 atoms): 2,799 s on 8 vCPUs (AMD EPYC 9755).", "the phases, bands and saddle relaxed again in r²SCAN, in our DFT code, with steps from PET-MAD (95 atoms): 2,616 s on 8 vCPUs (AMD EPYC 9755).", "tighter r²SCAN relaxations of the phases in our DFT code (95 atoms): 310 s on 8 vCPUs (AMD EPYC 9755).", "r²SCAN single points in our DFT code, with a search for lower electronic states (95 atoms): 1,001 s on 8 vCPUs (AMD EPYC 9755).", "the phases, bands and saddle relaxed again in PBEsol, in our DFT code, with steps from PET-MAD (95 atoms): 1,395 s on 8 vCPUs (AMD EPYC 9755).", "tighter PBEsol relaxations of the phases in our DFT code (95 atoms): 238 s on 8 vCPUs (AMD EPYC 9755).", "PBEsol single points in our DFT code, with a search for lower electronic states (95 atoms): 275 s on 8 vCPUs (AMD EPYC 9755).", "the phases, bands and saddle relaxed again in LDA, in our DFT code, with steps from PET-MAD (95 atoms): 1,971 s on 8 vCPUs (AMD EPYC 9755).", "tighter LDA relaxations of the phases in our DFT code (95 atoms): 234 s on 8 vCPUs (AMD EPYC 9755).", "LDA single points in our DFT code, with a search for lower electronic states (95 atoms): 272 s on 8 vCPUs (AMD EPYC 9755).", "HSE06 single points in our DFT code, with a search for lower electronic states (95 atoms): 78 s on one H100.", "r²SCAN+rVV10 single points in our DFT code, with a search for lower electronic states and Berry phases (95 atoms): 3,187 s on 8 vCPUs (AMD EPYC 9755).", "r²SCAN single points in our DFT code, with a search for lower electronic states and Berry phases (95 atoms): 2,767 s on 8 vCPUs (AMD EPYC 9755).", "PBEsol single points in our DFT code, with a search for lower electronic states and Berry phases (95 atoms): 707 s on 8 vCPUs (AMD EPYC 9755).", "LDA single points in our DFT code, with a search for lower electronic states and Berry phases (95 atoms): 663 s on 8 vCPUs (AMD EPYC 9755)."]}